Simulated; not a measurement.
{"formula": "Sb2(PO4)3", "space_group": "R-3", "property": "Bader charges", "method": {"name": "r²SCAN, with Bader's analysis of the density", "program": "our DFT code", "known_error": "In our tests on over 100 crystals, our DFT code's and VASP's mean charges of an element differed by 0.01 e in the median, and by about 0.3 e at most, in perchlorates, where our DFT code's match a calculation with all the electrons."}, "notes": ["Sites are numbered by element in the order of the structure's list, and are given only where an element's atoms differ by 0.05 e or more.", "A Bader charge is not an oxidation state: in a salt it's usually smaller, and in an alloy it also counts how the atoms share the space.", "Our own script averages the atoms' charges, and gives any maximum of the density on a bond between two like atoms of a non-metal or metalloid to those atoms.", "The values leave out spin–orbit coupling.", "The remaining notes are on the crystal's structure and ground state.", "r²SCAN can choose the wrong magnetic order, or give one to a crystal that really has none."], "caution": "The crystal's structure or ground state is in some doubt; see the notes after the results.", "values": {"mean_charges_e": {"Sb": 2.98, "P": 3.9, "O": -1.47}, "charges_of_unlike_sites_e": {"Sb1": 2.66, "Sb2": 3.29}, "mean_basin_volumes_Å3": {"Sb": 10.3, "P": 2.8, "O": 16.1}}, "structure": {"cell": {"a": 8.367, "c": 22.807}, "sites": [["Sb", "6c", 0, 0, 0.1416], ["Sb", "6c", 0, 0, 0.3456], ["P", "18f", 0.0042, 0.2983, 0.2512], ["O", "18f", 0.0265, 0.232, 0.1915], ["O", "18f", 0.0454, 0.836, 0.0842], ["O", "18f", 0.0822, 0.8624, 0.7037], ["O", "18f", 0.0851, 0.8655, 0.3946]], "relaxed_in": "r²SCAN", "starting_structure": "a calculated one from the Materials Project"}, "ground_state": {"method": "r²SCAN", "program": "our DFT code", "energy_above_hull_meV_per_atom": 35, "magnetic_order": "ferromagnetic", "kind_of_order_is_decided_in_this_method": false}, "notes_on_the_results": {"notes": ["The basins leave out 4% of the cell, where the density is under 0.001 electrons per bohr³.", "The remaining notes are on the crystal's structure and ground state.", "The magnetic order is undecided, since the lowest states are too close to rank with confidence.", "The gap depends on the order: in r²SCAN and on the same k-points, another state, with opposed spins and no net moment, has a gap that is 0.14 eV wider.", "In r²SCAN, a gap as narrow as this crystal's is often half the real one, or less.", "By the formula's charges, its Sb has a partly filled s shell, so in the real crystal those ions may split into two valences, and have no moments. In our tests the lowest forms of BaBiO₃, SrBiO₃ and BiO₂ had two Bi sites and no moments."]}, "run_times": {"this_property": ["Our DFT code, r²SCAN single point with Bader charges (34 atoms, 128 k-points, spin-polarised): 73 s on 16 vCPUs (AMD EPYC)."]}}